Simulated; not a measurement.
{"formula": "CuBSeS", "space_group": "I2_12_12_1", "property": "lattice thermal conductivity", "of": {"temperature_K": 600}, "method": {"name": "the phonons' Boltzmann equation with three-phonon, four-phonon and isotope scattering, and wave-like tunnelling between branches, on forces from r²SCAN", "program": "The DFT code, phono3py 4.13 and FourPhonon 1.3, with our own scripts for the force constants", "known_error": "In our test of r²SCAN near 300 K on 7 crystals with such strongly damped phonons, it was typically a factor of 1.4 from the measured value, and mostly too low."}, "notes": ["Se and S are ordered here on sites with like surroundings, over which a real sample may mix them at random. The conductivity is the ordered model's. Scattering by disorder is left out, so the disordered alloy's may be several times lower, above all where it mixes unlike masses.", "The conductivity is a mean over directions, for the perfect lattice as it is at 0 K, whether or not that survives to this temperature.", "The force constants were fitted to the forces in 178 randomly displaced supercells, with Born charges found by perturbation theory with r²SCAN.", "The strongest bonds set the cubic forces' share, which says little of a loosely held atom.", "The carriers' medians are weighted by the heat that each mode carries, and that of the free path needn't be the product of the other two. These medians follow whichever modes still carry the heat, so more scattering can raise them.", "Branches are counted from the lowest at each wavevector.", "The phonons' mesh has 1,210 wavevectors, and a listed mode's share of the heat is that of all its equivalent wavevectors together. The modes nearest Γ also stand for the longer waves that the mesh misses, so their shares, and those of the lowest frequencies, depend on the mesh.", "Tunnelling between branches is in the conductivity, and is left out of the shares of the heat and of the medians.", "Wavevectors q are in the reciprocal axes of the conventional cell.", "The remaining notes are on the crystal's structure and ground state.", "r²SCAN puts Cu's and Ag's filled d levels too high, so such a compound's gap is typically 0.6 to 1.1 eV too narrow, and can close."], "caution": "Some of these results are doubtful; see the notes after them.", "structure": {"cell": {"a": 5.032, "b": 5.237, "c": 9.355}, "sites": [["Cu", "4c", 0, 0.25, 0.1079], ["B", "4c", 0, 0.25, 0.6181], ["Se", "4a", 0.2905, 0, 0.25], ["S", "4b", 0.25, 0.5593, 0]], "relaxed_in": "r²SCAN", "starting_structure": "a calculated one from the Open Quantum Materials Database"}, "values": {"conductivity_W_per_m_K": 3.2, "conductivity_by_axis_W_per_m_K": {"a": 3.0, "b": 3.0, "c": 3.6}, "isotopically_pure_conductivity_W_per_m_K": 3.3, "conductivity_in_100_nm_grains_W_per_m_K": 2.0, "conductivity_by_axis_within_one_100_nm_grain_W_per_m_K": {"a": 2.0, "b": 2.1, "c": 2.1}, "frequency_below_which_heat_is_carried_in_100_nm_grains_cm-1": {"50%": 57, "90%": 170}, "percent_of_heat_by_the_lowest_three_branches_in_100_nm_grains": 83, "lattice_thermal_diffusivity_mm2_per_s": 1.3, "isochoric_heat_capacity_MJ_per_m3_K": 2.54, "heat_carriers": {"median_free_path_nm": 51, "median_speed_km_per_s": 3.1, "median_lifetime_ps": 14, "percent_of_heat_capacity_that_carries_half_the_heat": 0.29}, "frequency_below_which_heat_is_carried_cm-1": {"50%": 49, "90%": 93}, "percent_of_heat_by_frequency_cm-1": {"0 to 25": 9, "25 to 50": 42, "50 to 75": 33, "75 to 100": 8, "100 to 125": 2, "125 to 150": 0, "150 to 175": 1, "175 to 200": 1, "200 to 225": 1, "over 225": 5}, "percent_of_heat_by_branch": {"1": 35, "2": 30, "3": 25, "4": 2, "5": 1, "6": 1, "7 to 24": 7}, "modes_that_carry_the_most_heat": [{"branch": 3, "at": "q = (0, 0, 1/5)", "equivalent_wavevectors": 2, "frequency_cm-1": 39, "speed_km_per_s": 5.3, "lifetime_ps": 55, "percent_of_heat": 6.3}, {"branch": 3, "at": "q = (1/11, 0, 0)", "equivalent_wavevectors": 2, "frequency_cm-1": 34, "speed_km_per_s": 5.4, "lifetime_ps": 42, "percent_of_heat": 4.0}, {"branch": 2, "at": "q = (0, 0, 1/5)", "equivalent_wavevectors": 2, "frequency_cm-1": 28, "speed_km_per_s": 3.8, "lifetime_ps": 54, "percent_of_heat": 3.1}, {"branch": 1, "at": "q = (1/11, 0, 1/5)", "equivalent_wavevectors": 4, "frequency_cm-1": 26, "speed_km_per_s": 2.8, "lifetime_ps": 61, "percent_of_heat": 3.1}, {"branch": 3, "at": "q = (0, 1/11, 0)", "equivalent_wavevectors": 2, "frequency_cm-1": 34, "speed_km_per_s": 5.8, "lifetime_ps": 28, "percent_of_heat": 2.9}, {"branch": 3, "at": "q = (1/11, 1/11, 0)", "equivalent_wavevectors": 4, "frequency_cm-1": 52, "speed_km_per_s": 5.9, "lifetime_ps": 14, "percent_of_heat": 2.6}, {"branch": 1, "at": "q = (1/11, 1/11, 0)", "equivalent_wavevectors": 4, "frequency_cm-1": 24, "speed_km_per_s": 2.8, "lifetime_ps": 60, "percent_of_heat": 2.6}, {"branch": 3, "at": "q = (0, 1/11, 1/5)", "equivalent_wavevectors": 4, "frequency_cm-1": 56, "speed_km_per_s": 5.4, "lifetime_ps": 14, "percent_of_heat": 2.5}], "heat_capacity_weighted_anharmonic_linewidth_percent_of_frequency": 4.1, "cubic_forces_at_classical_thermal_displacements_percent_of_harmonic": 22, "four_phonon_percent_of_heat_carrying_phonons_scattering": 13, "tunnelling_percent_of_conductivity": 7}, "ground_state": {"method": "r²SCAN", "program": "dft", "energy_above_hull_meV_per_atom": 37, "magnetic_order": "none"}, "notes_on_the_results": {"notes": ["The conductivity would be 14% higher without four-phonon scattering, and unchanged in the relaxation-time approximation.", "Our own correction for the longest sound waves, which phono3py's mesh samples poorly, gives 18% of the conductivity.", "The grains' walls are taken to scatter every phonon. The conductivity in grains includes 0.24 W/(m K) of tunnelling, which was calculated again with the walls' scattering added to the modes' widths. The values by axis within one grain include tunnelling.", "Tunnelling isn't calculated again for the mean values without four-phonon scattering and with one isotope of each element, but is held at 0.24 W/(m K).", "By the fitted force constants, the lowest optical mode at Γ is 76 cm⁻¹, with 71% of its kinetic energy on Cu and 21% on Se; and the lowest mode of the waves that double the cell, at q = (1/2, 0, 1/2), is 75 cm⁻¹, with 50% of its kinetic energy on Cu and 39% on Se. A mode can be low because its atoms are heavy, so these shares needn't show which atom is held most loosely.", "At 600 K its phonons are strongly damped. Heat then also shifts their frequencies, which is left out, and can change the value by a third or more.", "A separate calculation of its harmonic spectrum, by frozen waves, found no imaginary mode at its own wavevectors."]}, "run_times": {"this_property": ["Drawing of randomly displaced supercells: 1 s on 4 vCPUs (AMD EPYC).", "r²SCAN single point, 62 runs (40 atoms): from 8 s (12 k-points) to 17 s (24 k-points) on 16 vCPUs (AMD EPYC), summing to 11 min.", "r²SCAN single point, 120 runs: from 14 s (24 atoms, 16 k-points) to 59 s (32 atoms, 18 k-points) on 4 vCPUs, summing to 47 min.", "r²SCAN DFPT permittivity and Born charges with their ground state (8 atoms, 128 k-points, further k-points of its own for the field's response): 19 s on 16 vCPUs (AMD EPYC).", "phono3py and FourPhonon, phonon Boltzmann transport with three-phonon scattering and randomly sampled four-phonon processes, after a fit of force constants to given forces (8 atoms, 1,210 three-phonon q-points): 3.9 min on 16 vCPUs (AMD EPYC).", "Together these used 7.2 vCPU-hours."]}}